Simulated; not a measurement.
{"formula": "Cu2SiTe3", "space_group": "Cc", "property": "point defect", "of": {"defect": "Mn on Cu's site", "site": ["Cu", "4a", 0.0127, 0.2534, 0.5045]}, "method": {"name": "DD-RSH-CAM supercell at one k-point, with the atoms held where r²SCAN+rVV10 left them after a search in PBEsol, and corrected for its size", "program": "VASP 6.6.1, with our DFT code for the band gap and the permittivities, and pydefect 0.10.1 for the correction", "known_error": "Only four levels of V to Ni in semiconductors were checked, which were 0.5 eV from measured ones on average and up to 1.2."}, "notes": ["Those differ slightly, which adds to the error of any difference between the runs, and can by itself fail a check.", "Charges from +4 to −2 were calculated, in a supercell of 48 atoms whose images lie 11.0 Å apart. There, at one mean-value k-point, away from Γ, VASP relaxed 39 defect structures with PBEsol, and then, with r²SCAN+rVV10, the best at each charge that the defect held. A relaxation stops, often at its first step in the second functional, once it is predicted to gain under 4 meV more in the first or 8 meV in the second, and that gain is counted. One that runs out of steps may have up to 50 meV left. The size correction (after Kumagai and Oba) uses a static permittivity of 11.8 to 14.0 by axis, from our DFT code's perturbation theory with r²SCAN. That functional gives this crystal a direct gap of only 0.52 eV, so the permittivity is a rough one, from a coarse k-mesh that avoids the points of high symmetry. Of two sites it is on the one that is lowest at a charge of +4, by 0.05 eV in PBEsol. Its other charges were started only there, and on another site its levels may differ.", "Where Mn has a partly filled d or f shell, its levels are less sure, since its structures and spins come from semilocal functionals, and a hybrid too can misplace such a shell.", "Only the nearest neighbours are listed, so longer bonds may be left out.", "The remaining notes are on the crystal's structure and ground state.", "The ground state's two gaps alone don't show whether spin–orbit coupling has inverted the bands.", "r²SCAN+rVV10 puts Cu's and Ag's filled d levels too high, so such a compound's gap is typically 0.6 to 1.1 eV too narrow, and can close.", "With spin–orbit coupling a gap in r²SCAN+rVV10 is usually too narrow, unless the bands are inverted, so it needn't be nearer the real one than the gap without."], "caution": "Some of these results are doubtful; see the notes after them.", "values": {"host_band_gap_eV": 0.94, "stable_charges": [1, 0], "further_charges_may_be_stable": true, "transition_levels": [{"charges": "+1/0", "above_valence_band_eV": null, "below_conduction_band_eV": null}]}, "structure": {"cell": {"a": 7.191, "b": 12.532, "c": 7.208, "beta": 108.97}, "sites": [["Cu", "4a", 0, 0.0851, 0], ["Cu", "4a", 0.0127, 0.2534, 0.5045], ["Si", "4a", 0.0219, 0.415, 0.0201], ["Te", "4a", 0.3799, 0.084, 0.1345], ["Te", "4a", 0.3858, 0.2481, 0.6329], ["Te", "4a", 0.391, 0.4151, 0.1265]], "relaxed_in": "r²SCAN+rVV10", "starting_structure": "a calculated one from the Materials Project"}, "ground_state": {"method": "r²SCAN+rVV10", "program": "our DFT code", "energy_above_hull_meV_per_atom": 21, "magnetic_order": "none"}, "notes_on_the_results": {"notes": ["VASP then ran DD-RSH-CAM on four of the defect's structures and on the perfect cell, with the atoms held. Those are the states that were stable in r²SCAN or might become so, with any other spin that lay lowest in PBEsol but that neither of the two could hold, and the hybrid hasn't tested any other charge. The valence-band top is the perfect cell's highest level, moved by r²SCAN's step from its k-point to the true top, and the gap of 0.9 eV is DD-RSH-CAM's by our DFT code. These values leave out spin–orbit coupling, which narrows the ground state's gap by 0.15 eV. DD-RSH-CAM's share of exact exchange falls from 100% at short range to 7% at long range, which is the inverse of the crystal's electronic permittivity, and is half way between at 0.4 Å. In our tests DD-RSH-CAM gives Cu₂O its measured gap, but makes those of CuCl, CuBr and CuI 0.5 to 0.8 eV too wide.", "As the Fermi level rises through the gap, the defect's charge goes from +1 to 0. (+1/0) isn't settled: at a charge of 0, a further electron may well be held like the one before it, but this method can't show by how much. It isn't known whether the defect can turn negative.", "Counting from the valence-band top, the study from r²SCAN+rVV10's energies, in HSE06's gap of 0.9 eV, has (+1/0) at 0.75 eV. That puts (+1/0) 0.12 eV below HSE06's conduction-band bottom.", "At a charge of +1, with five unpaired electrons and 97% of the atoms' spin on one Mn, it has 4 Te at 2.66 to 2.73 Å, where Cu had 4 Te at 2.54 Å.", "In DD-RSH-CAM some of the charge is in a band at a charge of +2, so that state is left out.", "These further numbers aren't settled. By DD-RSH-CAM's own states, at +2, +1, 0 and −1, (+1/0) lies 0.09 eV inside the conduction band.", "The remaining notes are on the crystal's structure and ground state.", "Only estimates put some other structures of this formula higher, so one may still be lower. They rest on stored DFT results in our DFT code's r²SCAN, shifted by a fit to the scale of our DFT code's r²SCAN+rVV10. Only the shift depends on structures that a learned potential relaxed."]}, "run_times": {"this_property": ["Our DFT code, r²SCAN DFPT permittivity and Born charges with their ground state (12 atoms, 135 k-points, further k-points of its own for the field's response): 14 min on 4 vCPUs (Intel Xeon 6975P-C).", "Our DFT code, RPA@r²SCAN dielectric matrix at one q-point with its ground state (12 atoms, 3 k-points, 1,281 empty bands, 150 eV screening cutoff): 45 s on 16 vCPUs (AMD EPYC).", "Our DFT code, DD-RSH-CAM single point, 2 runs (12 atoms, 60 k-points): 4.4 to 5.3 min each on 16 vCPUs.", "Our DFT code, DD-RSH-CAM's screened stand-in single point with band energies (12 atoms, 60 k-points, bands at 4 k-points): 7.4 min on 16 vCPUs (AMD EPYC).", "Our DFT code, r²SCAN single point (12 atoms, 36 k-points): 15 s on 4 vCPUs (Intel Xeon 6975P-C).", "Our DFT code, r²SCAN single point (12 atoms, 135 k-points): 18 s on 16 vCPUs (AMD EPYC).", "Our DFT code, r²SCAN single point with band energies (12 atoms, 80 k-points, bands at 146 k-points): 3 s on one H100 GPU.", "Our DFT code, r²SCAN single point with band energies (12 atoms, 80 k-points, bands at 37 k-points): 42 s on 4 vCPUs (Intel Xeon Platinum 8488C).", "Our DFT code, r²SCAN single point with band energies (12 atoms, 80 k-points, bands at 15 k-points): 9 s on 16 vCPUs (AMD EPYC).", "Our DFT code, HSE06 single point with band energies (12 atoms, 60 k-points, bands at 4 k-points): 4.3 min on 16 vCPUs (AMD EPYC).", "Our DFT code, HSE06 single point (12 atoms, 60 k-points): 3.3 min on 16 vCPUs (AMD EPYC).", "Our DFT code, r²SCAN single point with band energies (12 atoms, 4×4×4 k-mesh, bands at 4 k-points): 17 s on 4 vCPUs (Intel Xeon 6975P-C).", "Our DFT code, r²SCAN DFPT permittivity and Born charges with their ground state (12 atoms, 3×3×3 k-mesh): 14 min on 4 vCPUs (Intel Xeon 6975P-C).", "Our DFT code, r²SCAN DFPT Γ-point phonons with their ground state (12 atoms, 3×3×3 k-mesh): 40 min on 16 vCPUs (Intel Xeon).", "pydefect, finite-size charge corrections, 40 runs: 1 to 6 s each on 4 vCPUs, summing to 92 s.", "Its runs, timed or not, include those on the perfect crystal, and the semilocal search for the defect's structures."]}}